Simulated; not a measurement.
{"material": "amorphous C₆₂N₁₆Si₁₄H₈ at 2.370 g/cm³", "nominal_atomic_percent": {"C": 62.0, "H": 8.0, "N": 16.0, "Si": 14.0}, "how_its_cells_were_made": "Learned potentials (NEPs) cooled 6 melts of about 107 atoms (starting temperature 4000 K) at 35 K/ps, at the stated density. Of several coolings of each, the amorphous one of lowest energy was annealed by the learned potential PET-MAD. The amorphous ones were 5 from NEP89. VASP, in r²SCAN+rVV10 without spin, then relaxed each glass's atoms at 0 K. Springs hindered gas molecules from forming while it was hot. The density is an input. So fast a quench leaves far more dangling bonds than a real film has, and the composition may really crystallise or unmix.", "remarks": ["Some of these results are doubtful; see the notes after them."], "cell": "Number 4 of 5. One cell's values scatter about the glass's.", "atoms_in_the_cell": {"C": 64, "H": 8, "N": 16, "Si": 15}, "structure": {"method": "A learned potential's quench, last relaxed in r²SCAN+rVV10 by our DFT code.", "cubic_cell_side_angstrom": 9.988, "positions_angstrom": {"C": [[9.91, 7.21, 9.96], [4.54, 9.23, 1.74], [5.67, 1.33, 2.2], [8.67, 1.34, 4.09], [7.26, 5.49, 8.91], [2.83, 4.97, 8.73], [9.4, 0.14, 4.42], [3.57, 4.06, 7.96], [2.76, 8.16, 0.39], [3.01, 3.32, 6.91], [5.01, 3.9, 8.46], [5.22, 7.46, 0.24], [5.86, 8.34, 6.37], [6.66, 9.41, 0.66], [8.63, 6.46, 6.09], [4.92, 2.97, 9.69], [4.87, 6.19, 9.57], [6.49, 9.05, 5.41], [3.62, 2.55, 0.4], [6.73, 3.69, 2.11], [1.77, 2.56, 1.98], [7.84, 0.08, 0.15], [9.95, 9.64, 5.59], [3.72, 2.18, 6.26], [3.97, 9.3, 2.99], [3.44, 5.98, 9.43], [6.34, 6.9, 4.13], [5.52, 6.33, 5.1], [6.2, 4.69, 2.91], [6.13, 2.51, 0.15], [1.15, 6.49, 9.46], [3.36, 8.16, 3.7], [2.56, 6.8, 6.4], [3.17, 0.94, 6.13], [0.41, 4.28, 8.66], [5.04, 2.78, 4.22], [5.71, 6.88, 6.46], [5.26, 4.18, 3.92], [9.25, 9.68, 0.4], [5.1, 2.35, 5.66], [3.28, 8.66, 5.08], [1.38, 1.3, 1.6], [4.66, 7.89, 7.07], [3.36, 7.88, 6.27], [6.18, 2.44, 1.6], [3.23, 1.24, 0.07], [4.94, 1.54, 3.43], [0.24, 9.96, 6.98], [2.42, 6.93, 9.79], [8.0, 6.65, 2.42], [1.38, 5.17, 8.87], [2.11, 0.56, 0.65], [5.66, 0.06, 1.47], [5.72, 5.24, 9.05], [2.89, 3.28, 1.43], [0.26, 8.7, 0.28], [6.51, 8.04, 0.29], [4.2, 0.42, 3.87], [1.72, 9.14, 0.46], [4.13, 8.26, 0.77], [4.96, 5.08, 4.96], [9.31, 6.7, 5.06], [6.82, 6.07, 3.06], [3.58, 0.06, 5.11]], "H": [[2.36, 0.64, 6.78], [4.6, 7.98, 8.14], [1.24, 3.05, 2.78], [8.05, 8.0, 8.04], [4.39, 4.72, 5.81], [0.56, 9.04, 7.49], [0.42, 8.68, 5.39], [3.82, 0.71, 9.31]], "N": [[8.8, 1.78, 2.8], [9.19, 4.4, 1.06], [3.21, 4.51, 1.84], [8.6, 2.66, 8.8], [0.04, 3.49, 6.23], [8.95, 4.21, 3.89], [6.95, 8.21, 4.32], [9.52, 9.32, 3.24], [7.88, 1.92, 5.04], [7.25, 4.18, 6.42], [6.61, 1.45, 7.52], [1.71, 4.65, 4.36], [0.78, 6.09, 2.58], [1.8, 5.91, 6.56], [3.2, 6.98, 3.22], [0.33, 1.05, 7.66]], "Si": [[7.21, 5.8, 7.04], [8.5, 3.53, 5.41], [0.03, 2.69, 7.81], [7.36, 1.58, 9.1], [8.67, 4.26, 9.4], [7.94, 7.24, 9.33], [1.63, 4.2, 5.99], [8.5, 3.53, 2.38], [9.76, 0.53, 1.94], [6.05, 3.09, 7.07], [0.19, 5.4, 4.01], [6.51, 0.98, 5.85], [8.5, 7.96, 3.55], [9.49, 6.08, 1.49], [2.43, 5.53, 2.95]]}}, "density": {"method": "It's an input.", "g_per_cm3": 2.37}, "pressure": {"method": "The static pressure at that density, in r²SCAN+rVV10 by our DFT code.", "known_error": "It was within 1.5 GPa of VASP's in 19 films. It depends on the quench, and isn't a prediction of a deposited film's stress.", "gpa": -1.4}, "thermal_conductivity": {"method": "Calculated by the harmonic theory of Allen and Feldman, in r²SCAN+rVV10 without spin, by our plane-wave PAW DFT code. That relaxed the cell's atoms again at its volume, to 0.003 eV/Å, and found its force constants by perturbation theory, at 500 eV and the k-point (¼, ¼, ¼). They were interpolated to 4×4×4 wavevectors. The long-ranged forces of the Born charges are left out in this cell, where the filled and empty levels at that k-point, which may be a defect's, lie within 0.5 eV, and the levels there are smeared by 0.05 eV. A mode's diffusivity sums its couplings to the others by the heat flux, and we gave that sum's delta function a Gaussian's standard deviation of 2.3 meV, which is four spacings of the lower half of the modes. The modes have Bose–Einstein statistics, and the structure is frozen at every temperature. Anharmonicity, the long free paths of sound waves, any electrons' heat and a film's interfaces are left out.", "known_error": "It failed its check, and can read far too low. For 17 films of silicon nitride, silicon and carbon at room temperature, it gave a median 0.7 of the measured value, and 0.4 to 1.0 for eight in ten. It told them apart no better than one constant does. Hydrogenated silicon came out at a third of the measured value, and a bulk diamond-like carbon at under a tenth. Three carbon films read 0.8 to 1.5 at room temperature, and 0.4 to 0.9 at 100 K.", "cautions": ["Some of these results are doubtful; see the notes after them."], "at_300_k_w_per_m_k": 1.23, "along_x_y_and_z_at_300_k_w_per_m_k": [1.1, 1.57, 1.02], "by_temperature_w_per_m_k": {"100 K": 0.423, "150 K": 0.693, "200 K": 0.916, "250 K": 1.09, "300 K": 1.23, "400 K": 1.41, "500 K": 1.53, "600 K": 1.6}, "notes_on_the_results": {"cautions": ["In this cell, halving or doubling the Gaussian changes the value at 100 K by 13%."]}}, "notes_on_the_results": {"remarks": ["1 of the 6 melts ended with crystallites or stacked layers, and is left out."]}, "run_times": ["r²SCAN+rVV10 relaxation, perturbation theory and Allen–Feldman sums in our DFT code (103 atoms): 426 s on 16 vCPUs (AMD EPYC)."]}